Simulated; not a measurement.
{"formula": "Ni(BF4)2", "space_group": "C2/c", "property": "orbital make-up of the electronic states", "method": {"name": "r²SCAN+U+rVV10 (U = 2.4 eV on Ni), with Löwdin's projections of the states", "program": "our DFT code", "known_error": "In our tests on eleven compounds of Cr to Ni, VASP's U, which acts on other orbitals than our DFT code's, gave the d states 1 to 9 points more of the valence edge, in one made the lowest empty state another band's, and moved the d states' centre up by up to 0.4 eV and the anion's p down by up to 0.6 in the five where those were compared, while another choice of orbitals often changes a share by 10 to 60% of itself."}, "notes": ["Our DFT code projects the states on free atoms' orbitals, made orthogonal by Löwdin's method, and our own script averages over energy, so counts and shares are approximate.", "A shell's centre is the mean energy of the middle 80% of its filled states, over all its element's atoms, and its marks are the means around their 10% and 90% points. Its count includes its share of the bonds, so a formally empty shell has one too.", "What a shell has below the lowest energy that is counted, as in the 2s bands of N, O and F, is left out, so its count can be short.", "Energies are from the valence-band top, and states are counted down to −12 eV. A shell may have gaps between its marks, so its centre is a mean and needn't be a level. Weight in a distant band can pull a mark far out, and the centre too.", "The U lowers the filled states of the shell that it acts on and raises the empty ones, so these figures depend on its size.", "The shares of the highest filled and the lowest empty state are means over any states that are degenerate with them. Those within 0.3 eV can differ, since a flatter band nearby can outweigh that state.", "The rest of the states lies in shells that aren't named, such as most elements' outer s, or in no orbital, as between the atoms. Most metals' empty p shells aren't projected on, so their neighbours' counts and shares take in part of that weight.", "The remaining notes are on the crystal's structure and ground state.", "In our tests on five chlorides and bromides, the gap in r²SCAN with a U was up to 1.5 eV too narrow. We have tested no fluoride, whose gap may be several eV too narrow.", "r²SCAN+U+rVV10 can choose the wrong magnetic order, or give one to a crystal that really has none."], "caution": "The crystal's structure or ground state is in some doubt; see the notes after the results.", "values": {"filled_shells": {"Ni 3d": {"electrons_per_atom": 8.1, "centre_eV": -1.4, "lower_mark_eV": -4.3, "upper_mark_eV": -0.1}, "B 2p": {"electrons_per_atom": 0.8, "centre_eV": -4.96, "lower_mark_eV": -5.7, "upper_mark_eV": -3.0}, "F 2p": {"electrons_per_atom": 5.5, "centre_eV": -2.77, "lower_mark_eV": -5.8, "upper_mark_eV": -0.7}}, "shares_within_0.3_eV_of_the_valence_band_top_percent": {"Ni 3d": 55, "F 2p": 45}, "shares_within_0.3_eV_of_the_conduction_band_bottom_percent": {"Ni 3d": 90, "F 2p": 8, "the rest": 1}, "shares_of_the_highest_filled_state_percent": {"Ni 3d": 62, "F 2p": 38}, "shares_of_the_lowest_empty_state_percent": {"Ni 3d": 90, "F 2p": 7, "B 2p": 1, "the rest": 2}, "other_spins_edge_below_the_valence_band_top_eV": 0.11, "other_spins_edge_above_the_conduction_band_bottom_eV": 2.49, "top_and_bottom_have_opposite_spins": false}, "structure": {"cell": {"a": 11.914, "b": 6.277, "c": 8.919, "beta": 130.27}, "sites": [["Ni", "4e", 0, 0.0021, 0.25], ["B", "8f", 0.0944, 0.2526, 0.543], ["F", "8f", 0.051, 0.2352, 0.1449], ["F", "8f", 0.0852, 0.2235, 0.6928], ["F", "8f", 0.1658, 0.0712, 0.5392], ["F", "8f", 0.1591, 0.4375, 0.5639]], "relaxed_in": "r²SCAN+U+rVV10 (U = 2.4 eV on Ni)", "starting_structure": "a calculated one from the Alexandria database"}, "ground_state": {"method": "r²SCAN+U+rVV10", "program": "our DFT code", "energy_above_hull_meV_per_atom": 18, "magnetic_order": "ferromagnetic", "kind_of_order_is_decided_in_this_method": false}, "notes_on_the_results": {"notes": ["The remaining notes are on the crystal's structure and ground state.", "The magnetic order is undecided, since the lowest states are too close to rank with confidence.", "The gap depends on the order: in r²SCAN+U+rVV10 and on the same k-points, another state, with opposed spins and no net moment, has a gap that is 0.08 eV wider."]}, "run_times": {"this_property": ["Our DFT code, r²SCAN+U+rVV10 single point with density of states (22 atoms, 5×5×5 k-mesh, 11×11×11 k-mesh for the density of states, spin-polarised): 1.8 min on 16 vCPUs (AMD EPYC)."]}}